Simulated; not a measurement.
{"formula": "Pr3Pt4", "space_group": "R-3", "property": "orbital make-up of the electronic states", "method": {"name": "r²SCAN, with Löwdin's projections of the states", "program": "our DFT code", "known_error": "In our tests on 61 crystals, our DFT code and VASP agreed within 0.05 eV on a centre and 1 point on a share nine times in ten, but another choice of orbitals often changes a share by 10 to 60% of itself, and typically moves a centre by 0.1 eV, or by 0.3 for an early metal's d and 0.7 for a metal's p."}, "notes": ["Our DFT code projects the states on free atoms' orbitals, made orthogonal by Löwdin's method, and our own script averages over energy, so counts and shares are approximate.", "A shell's centre is the mean energy of the middle 80% of its filled states, over all its element's atoms, and its marks are the means around their 10% and 90% points. Its count includes its share of the bonds, so a formally empty shell has one too.", "Energies are from the Fermi level, and states are counted down to −12 eV, or −17 for Pr 5d. A shell may have gaps between its marks, so its centre is a mean and needn't be a level. Weight in a distant band can pull a mark far out, and the centre too.", "Densities of states are of both spins, and are converged to about 5%, except beside narrow peaks and in dips. Those at the Fermi level are averaged over about 0.1 eV, so beside a steep edge they take in its tail.", "The rest of the states lies in shells that aren't named, such as most elements' outer s, or in no orbital, as between the atoms. Most metals' empty p shells aren't projected on, so their neighbours' counts and shares take in part of that weight.", "The d shell of Pr is wide enough to take in part of the neighbours' states, so its weight in the filled states and at the Fermi level can be too high.", "These states are calculated without spin–orbit coupling, which would split Pt 5d.", "The remaining notes are on the crystal's structure and ground state.", "Pr is calculated as trivalent, with its 4f electrons held in the core, so their moment and levels are left out. Its PAW file is pslibrary's, regenerated with an added f projector that was set by agreement with VASP.", "The ground state's values with spin–orbit coupling are our DFT code's without it, plus the changes that VASP finds in r²SCAN, since our DFT code can't add it with our PAW files that hold 4f electrons in the core."], "values": {"filled_shells": {"Pr 5d": {"electrons_per_atom": 2.1, "centre_eV": -3.08, "lower_mark_eV": -4.8, "upper_mark_eV": -0.7}, "Pt 5d": {"electrons_per_atom": 9.0, "centre_eV": -3.1, "lower_mark_eV": -4.3, "upper_mark_eV": -1.8}}, "states_at_the_fermi_level_per_eV_per_atom": 0.44, "mean_states_per_eV_per_atom_in_ranges_from_the_fermi_level": {"−1.5 to 0 eV": 0.38, "−0.3 to 0 eV": 0.31, "0 to 0.3 eV": 0.59, "0 to 1.5 eV": 0.67}, "shares_at_the_fermi_level_percent": {"Pr 5d": 58, "Pt 5d": 15, "the rest": 27}, "states_at_the_fermi_level_per_eV_per_atom_of_its_element": {"Pr 5d": 0.59, "Pt 5d": 0.12}}, "structure": {"cell": {"a": 13.781, "c": 5.826}, "sites": [["Pr", "18f", 0.0435, 0.2089, 0.24], ["Pt", "3a", 0, 0, 0], ["Pt", "3b", 0, 0, 0.5], ["Pt", "18f", 0.0542, 0.4451, 0.3882]], "relaxed_in": "r²SCAN", "starting_structure": "a calculated one from the Materials Project"}, "ground_state": {"method": "r²SCAN", "program": "our DFT code", "energy_above_hull_meV_per_atom": 17, "magnetic_order_without_4f_moments": "none"}, "notes_on_the_results": {"notes": ["Within 1.5 eV of the Fermi level the density of states, per eV and atom and averaged over about 0.1 eV, is highest (0.95) at +1.20 eV. Within 1.5 eV of the Fermi level it is lowest (0.24) at −0.80 eV."]}, "run_times": {"this_property": ["Our DFT code, r²SCAN single point with density of states (14 atoms, 7×7×7 k-mesh, 13×13×13 k-mesh for the density of states): 1.8 min on 16 vCPUs (AMD EPYC)."]}}